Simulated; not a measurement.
{"formula": "Y4IrTe3", "space_group": "Cmmm", "property": "relaxed structure and formation energy", "method": {"name": "r²SCAN+rVV10", "program": "our DFT code", "known_error": "On compounds with a large volume per atom in our tests, it missed measured formation enthalpies by 0.06 eV per atom and volumes by 1.7% on average. Its competing phases and elements may have used any of our builds. Put on one zero, their energies agreed within 0.13 meV per atom in nine of ten, but about one magnetic run in fifty ended in another state."}, "notes": ["A learned potential took the relaxation's first steps, and DFT finished it. No distortion of lower symmetry was looked for, except any that an order of spins or orbitals brings, so the crystal may be unstable against one.", "In our tests the cohesive energies of 22 transition metals missed by 0.4 eV per atom on average, and a compound carries its elements' errors in proportion.", "The states at the Fermi level are averaged over about 0.1 eV.", "A label such as Y1 counts that element's sites, in the structure's order.", "The formation energy is relative to hcp Y (ferromagnetic in r²SCAN+rVV10, unlike the real metal; the moments lower that metal by about 40 meV per Y atom), fcc Ir and trigonal Te."], "values": {"formation_energy_eV_per_atom": -1.409, "cohesive_energy_eV_per_atom": 5.47, "band_gap_eV": 0.0, "states_at_fermi_level_per_eV_per_atom": 0.38, "unenhanced_sommerfeld_coefficient_mJ_per_K2_per_mol_of_atoms": 0.89, "density_g_per_cm3": 6.8, "volume_Å3_per_atom": 28.41, "magnetic_order": "antiferromagnetic", "kind_of_order_is_decided_in_this_method": false, "net_moment_μB_per_formula_unit": 0.0, "formation_energy_with_spin_orbit_eV_per_atom": -1.399, "band_gap_with_spin_orbit_eV": 0.0, "states_at_fermi_level_with_spin_orbit_per_eV_per_atom": 0.42, "dimensions_of_bonding": 3, "is_polar": false, "nearest_neighbours_Å": {"Y–Ir": 2.74, "Y–Te": 3.06}, "neighbours": {"Y1": "2 Ir at 2.82 Å and 4 Te (2 at 3.08 and 2 at 3.29 Å)", "Y2": "1 Ir at 2.74 Å and 5 Te (4 at 3.06 and 1 at 3.39 Å)", "Ir": "6 Y (2 at 2.74 and 4 at 2.82 Å) [octahedron, angles 84 to 96°]", "Te1": "6 Y (4 at 3.29 and 2 at 3.39 Å)", "Te2": "6 Y (4 at 3.06 and 2 at 3.08 Å)"}, "shortest_distances_of_other_pairs_Å": {"Y–Y": 3.77}, "energy_above_hull_meV_per_atom": null}, "structure": {"cell": {"a": 8.836, "b": 12.261, "c": 4.196}, "sites": [["Y", "4g", 0.2866, 0, 0], ["Y", "4j", 0, 0.2767, 0.5], ["Ir", "2c", 0.5, 0, 0.5], ["Te", "2d", 0, 0, 0.5], ["Te", "4e", 0.25, 0.25, 0]], "relaxed_in": "r²SCAN+rVV10", "before_relaxation": {"source": "a calculated one from the Alexandria database", "space_group": "Cmmm", "cell": {"a": 8.868, "b": 12.313, "c": 4.222}, "sites": [["Y", "4g", 0.2897, 0, 0], ["Y", "4j", 0, 0.2719, 0.5], ["Ir", "2c", 0.5, 0, 0.5], ["Te", "2d", 0, 0, 0.5], ["Te", "4e", 0.25, 0.25, 0]]}}, "notes_on_the_results": {"notes": ["The energy above the hull has no value, since the competing phases weren't searched for spins that no one atom holds, which could lower them too. Nor were the elements, so the formation energy may be too low. The crystal's state without spin lies at least 56 meV per atom above the hull, by our list of measured and predicted phases in the same method, and perhaps much more.", "The values with spin–orbit coupling rest on a further run, with no atom moved and the spins started along c. All the others leave it out. In our tests on six compounds, our DFT code and VASP differed by 0.01 eV per atom on average in the coupling's effect on the formation energy. The coupling's change in the states at the Fermi level is only rough, above all near a band's edge, since its tetrahedra aren't corrected for the bands' curvature.", "Through its 4 Te, Y1 shares edges with 5 Y, and corners with 10 Y (Y–Te–Y 79 to 180°). Through its 5 Te, Y2 shares edges with 8 Y, and corners with 9 Y (Y–Te–Y 80 to 180°). That count leaves out Ir.", "The spin density's absolute value adds up to 1.73 μB per formula unit, and the moments within atomic spheres, without their signs, to 0.38. Before it's relaxed, this state lies 4.5 meV per atom below the one without spin, and 4.0 on a finer k-mesh. DFT often gives a metal weak moments that the real one lacks, so this one's may not be real.", "A listed phase of this formula and space group, which may be the crystal itself, relaxes to a magnetic state that is too close in energy to rank, so the kind of order isn't decided."]}, "run_times": {"relaxation_and_ground_state": ["The learned potential PET-MAD, first guess at the structure, which DFT may not use (8 atoms): 15 s on 4 vCPUs (Intel Xeon).", "Our DFT code, r²SCAN+rVV10 single point, 7 runs (8 atoms): from 10 s (144 k-points, light settings) to 21 s (144 k-points, spin-polarised, light settings) on 4 vCPUs (AMD EPYC), summing to 2.1 min.", "Our DFT code, r²SCAN+rVV10 single point, 4 runs (spin-polarised, light settings): from 11 s (8 atoms, 144 k-points) to 16 s (16 atoms, 72 k-points) on 16 vCPUs (AMD EPYC), summing to 57 s.", "Our DFT code, r²SCAN+rVV10 relaxation (8 atoms, 168 k-points, 7 steps): 13 s on 16 vCPUs (AMD EPYC).", "Our DFT code, r²SCAN+rVV10 single point, 24 runs: from 7 s (8 atoms, 96 k-points, light settings) to 10 min (16 atoms, 480 k-points, spin-polarised) on 4 vCPUs (Intel Xeon), summing to 45 min.", "Our DFT code, r²SCAN+rVV10 relaxation (16 atoms, 90 k-points, spin-polarised, 6 steps): 13 min on 4 vCPUs (Intel Xeon).", "Our DFT code, r²SCAN+rVV10 single point with band energies (16 atoms, 192 k-points, bands at 106 k-points, spin-polarised): 83 s on 16 vCPUs (Intel Xeon).", "Our DFT code, r²SCAN+rVV10 single point with density of states (16 atoms, 48 k-points, 384-point k-mesh for the density of states, spin-polarised): 2.4 min on 4 vCPUs (Intel Xeon).", "Our DFT code, r²SCAN+rVV10+SOC single point with density of states (16 atoms, 48 k-points, 384-point k-mesh for the density of states): 9.8 min on 16 vCPUs (Intel Xeon).", "Together these used 7.5 vCPU-hours."]}}